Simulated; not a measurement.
{"material": "Pt₅Ga₃ on CdS(10-10)", "family": "metallic compounds on III–V and II–VI semiconductors", "design": {"semiconductor": "CdS", "face": "(10-10)", "contact": "Pt5Ga3"}, "name": "Pt₅Ga₃ on CdS(10-10)", "semiconductor": "CdS", "semiconductor_face": "(10-10)", "contact": "Pt5Ga3", "contact_structure": "relaxed from COD 1523253", "contact_space_group": "Cmmm", "spin": "none, so any magnetic order is left out", "terminating_element": null, "segregated_element": null, "method": "Periodic cells of alternating semiconductor and contact, each with two interfaces and its own orientation of the contact, which takes the strain. The learned potential PET-MAD chose each cell's endings and arrangement. Our DFT code then relaxed all but the semiconductor's middle in r²SCAN (PAW, 480 eV). A barrier joins r²SCAN's Fermi level to the bulk's HSE06 band edges through the electrostatic potential in that middle, with spin–orbit coupling in the valence edge. It and the interface energy are means of the cell's two interfaces. The interface energy is against the bulk semiconductor and the strained contact, whose strain energy is the learned potential's, at the chemical potentials given, which are in the middle of any range that is left free, and against the pure element for any added atoms. That with no reservoir has each cell at the potentials that favour it least, of those that the two crystals allow. A relaxation has settled once its forces are under 0.12 eV/Å and the next step promises under 0.03 eV, or once they are under 0.35 eV/Å and two steps have gained under 0.03 eV.", "check_against_measurements": {"summary": "This method failed its comparison with measurements on such contacts. Against 47 published barriers of cleanly laid contacts on III–V crystals, nearly all pure metals and two on an antimony-covered face, it was 0.30 eV off (root mean square), and 0.19 eV too low on average. The difference between two contacts on one crystal was 0.22 eV off, which is worse than the 0.17 eV of predicting none, though the difference between two semiconductors under one metal did beat that. These compounds, the ordered alloys and interface energies are unchecked. So these values are this method's, and aren't known to be a real contact's.", "properties": {}}, "notes": ["with one cell, the barrier is that of the arrangement found, and another search could give a different one", "every interface is clean and at 0 K; the search lets the outer 3 to 4 Å of each crystal mix, which for a reactive metal can take up most or all of the contact, as that may be only 11 Å thick", "the search is short and can miss the lowest arrangement, and the barriers have no image lowering or band bending", "the k-mesh is shifted to leave out the zone's centre, so states at a band's very edge aren't sampled; a negative barrier means that the Fermi level lies in the band, and its size is rough", "VASP supplied the band edges' small steps from the k-mesh to the true extrema, and the spin–orbit shift", "the comparison with measurements above has no II–VI crystal; in a separate one, electron barriers on ZnS, ZnTe and CdTe were nearly 0.4 eV too low"], "electron_barrier_eV": 0.43, "hole_barrier_eV": 1.73, "hse06_band_gap_eV": 2.16, "interface_energy_J_per_m2": 0.76, "interface_energy_with_no_reservoir_J_per_m2": 0.96, "values_are": "means over the cells", "cells_without_a_result": 0, "barrier_standard_error_eV": 0.14, "barrier_standard_error_is": "from the 0.14 eV by which such a contact's cells usually scatter", "chemical_potentials_against_the_elements_eV": {"Cd": -0.81, "S": -0.81, "Pt": -0.47, "Ga": -0.78}, "cells": [{"contact_face": "(010)", "contact_strains_percent": [1.6, -6.1], "area_angstrom2": 56.5, "formula": "Cd28Ga24Pt37S28", "electron_barrier_eV": 0.43, "hole_barrier_eV": 1.73, "interface_energy_J_per_m2": 0.76, "k_mesh": [4, 4, 1], "largest_force_eV_per_angstrom": 0.09, "relaxation_settled": true, "thickest_mixed_layer_angstrom": 0.0, "contact_atoms": 61, "contact_atoms_over_3.6_angstrom_from_the_semiconductors": 49, "structure_from_the_learned_potential": {"lattice_angstrom": [[4.17, 6.778, 0.0], [-4.17, 6.778, 0.0], [-2.007, -1.254, 42.206]], "species": ["Ga", "Ga", "Pt", "Pt", "Pt", "Pt", "Ga", "Ga", "Pt", "Pt", "Pt", "Ga", "Pt", "Pt", "Ga", "Cd", "S", "Cd", "S", "S", "Cd", "S", "Cd", "S", "Cd", "S", "Cd", "Cd", "S", "Cd", "S", "Cd", "S", "Cd", "S", "Cd", "S", "Cd", "S", "Cd", "S", "Cd", "S", "Cd", "S", "Cd", "S", "Cd", "S", "Cd", "S", "Cd", "S", "Cd", "S", "Cd", "S", "Cd", "S", "Cd", "S", "Cd", "S", "S", "Cd", "S", "Cd", "S", "Cd", "Cd", "S", "Pt", "Ga", "Ga", "Pt", "Ga", "Ga", "Pt", "Pt", "Pt", "Pt", "Pt", "Pt", "Ga", "Ga", "Ga", "Ga", "Pt", "Pt", "Pt", "Pt", "Ga", "Ga", "Ga", "Ga", "Pt", "Pt", "Pt", "Pt", "Pt", "Pt", "Ga", "Ga", "Pt", "Pt", "Pt", "Pt", "Ga", "Ga", "Ga", "Ga", "Pt", "Pt", "Pt", "Pt", "Pt", "Pt"], "cartesian_positions_angstrom": [[2.74, 6.607, -16.11], [0.494, 3.27, -16.046], [-0.627, 10.703, -16.012], [-2.737, 7.344, -15.855], [2.027, 9.391, -15.857], [-0.222, 5.807, -15.806], [-0.428, 8.238, -15.134], [-2.467, 5.012, -14.91], [-2.262, 9.608, -14.061], [-0.499, 12.459, -13.939], [1.631, 7.515, -13.894], [0.056, 1.257, -13.665], [-0.827, 3.581, -13.638], [0.508, 9.976, -13.452], [1.17, 5.156, -13.538], [0.027, 7.486, -11.672], [-0.139, 4.492, -11.465], [-0.114, 13.231, -11.288], [0.013, 10.672, -11.261], [-2.163, 7.571, -10.355], [1.836, 3.333, -10.301], [2.118, 7.569, -10.118], [-1.968, 3.313, -10.073], [2.066, 4.172, -7.879], [-2.061, 6.831, -7.898], [-2.061, 4.269, -7.755], [2.066, 6.727, -7.732], [0.018, 3.364, -6.593], [0.021, 0.81, -6.629], [-0.01, 10.187, -6.626], [-0.018, 7.629, -6.614], [0.0, 0.003, -4.214], [0.0, 11.004, -4.214], [0.0, 6.781, -4.214], [0.0, 4.226, -4.214], [2.085, 3.392, -3.01], [-2.085, 7.615, -3.01], [-2.085, 3.392, -3.01], [2.085, 7.615, -3.01], [-2.085, 6.781, -0.602], [-2.085, 4.226, -0.602], [2.085, 6.781, -0.602], [2.085, 4.226, -0.602], [0.0, 10.169, 0.602], [0.0, 7.615, 0.602], [0.0, 3.392, 0.602], [0.0, 0.837, 0.602], [0.0, 6.781, 3.01], [0.0, 4.226, 3.01], [0.0, 0.003, 3.01], [0.0, 11.004, 3.01], [-2.085, 3.392, 4.214], [2.085, 7.615, 4.214], [2.085, 3.392, 4.214], [-2.085, 7.615, 4.214], [2.078, 6.81, 6.633], [2.099, 4.25, 6.601], [-2.078, 6.793, 6.618], [-2.06, 4.235, 6.602], [0.018, 10.152, 7.741], [0.01, 0.86, 7.837], [0.029, 3.417, 7.792], [-0.01, 7.598, 7.888], [0.038, 10.977, 10.127], [-4.115, 6.762, 10.212], [-0.03, 4.264, 10.196], [-0.091, 6.831, 10.332], [2.107, 7.49, 11.518], [2.088, 10.24, 11.474], [2.047, 3.864, 11.564], [-2.149, 7.804, 11.58], [2.355, 6.007, 13.427], [-2.679, 6.57, 13.471], [-0.34, 10.824, 13.637], [-2.014, 4.242, 14.041], [0.27, 5.151, 14.291], [2.394, 8.553, 14.216], [0.032, 0.453, 15.327], [2.456, 4.464, 15.904], [0.203, 9.252, 15.498], [-1.392, 6.481, 15.95], [1.415, 6.913, 15.946], [-0.305, 3.291, 15.993], [-2.271, 8.815, 15.75], [0.769, 11.693, 16.157], [2.438, 8.696, 17.497], [0.432, 5.293, 17.597], [1.355, 2.959, 18.155], [3.415, 6.361, 17.991], [-1.929, 4.423, 18.123], [-0.013, 7.992, 18.05], [-2.488, 7.115, 18.36], [-0.408, 10.519, 18.415], [-0.309, 3.686, 20.07], [1.726, 7.084, 19.858], [-0.055, 1.265, 20.16], [2.033, 4.708, 20.3], [1.494, 9.48, 20.258], [-0.623, 6.122, 20.112], [0.688, 12.145, 20.179], [-1.381, 8.796, 20.292], [-0.311, 10.483, 21.952], [-2.444, 7.081, 21.932], [-1.759, 4.593, 22.24], [0.259, 7.817, 22.238], [3.245, 6.297, 22.236], [1.085, 2.886, 22.247], [2.787, 8.782, 22.512], [0.722, 5.383, 22.597], [0.736, 12.151, 24.254], [-1.323, 8.746, 24.193], [1.018, 9.732, 24.13], [-1.05, 6.321, 24.38], [2.527, 4.423, 24.201], [0.44, 1.016, 24.192], [1.773, 7.082, 24.508], [-0.364, 3.641, 24.525]]}, "structure_relaxed_in_r2scan": {"lattice_angstrom": [[4.17, 6.778, 0.0], [-4.17, 6.778, 0.0], [-2.055, -1.368, 42.209]], "species": ["Ga", "Ga", "Pt", "Pt", "Pt", "Pt", "Ga", "Ga", "Pt", "Pt", "Pt", "Ga", "Pt", "Pt", "Ga", "Cd", "S", "Cd", "S", "S", "Cd", "S", "Cd", "S", "Cd", "S", "Cd", "Cd", "S", "Cd", "S", "Cd", "S", "Cd", "S", "Cd", "S", "Cd", "S", "Cd", "S", "Cd", "S", "Cd", "S", "Cd", "S", "Cd", "S", "Cd", "S", "Cd", "S", "Cd", "S", "Cd", "S", "Cd", "S", "Cd", "S", "Cd", "S", "S", "Cd", "S", "Cd", "S", "Cd", "Cd", "S", "Pt", "Ga", "Ga", "Pt", "Ga", "Ga", "Pt", "Pt", "Pt", "Pt", "Pt", "Pt", "Ga", "Ga", "Ga", "Ga", "Pt", "Pt", "Pt", "Pt", "Ga", "Ga", "Ga", "Ga", "Pt", "Pt", "Pt", "Pt", "Pt", "Pt", "Ga", "Ga", "Pt", "Pt", "Pt", "Pt", "Ga", "Ga", "Ga", "Ga", "Pt", "Pt", "Pt", "Pt", "Pt", "Pt"], "cartesian_positions_angstrom": [[2.716, 6.648, -16.112], [0.495, 3.329, -16.074], [-0.616, 10.785, -16.039], [-2.674, 7.405, -15.883], [2.03, 9.417, -15.838], [-0.225, 5.838, -15.8], [-0.393, 8.305, -15.175], [-2.459, 5.057, -14.906], [-2.269, 9.652, -14.115], [-0.503, 12.489, -13.958], [1.604, 7.522, -13.898], [0.088, 1.251, -13.643], [-0.829, 3.549, -13.609], [0.518, 10.018, -13.467], [1.159, 5.165, -13.563], [0.039, 7.482, -11.66], [-0.192, 4.494, -11.429], [-0.085, 13.149, -11.315], [0.017, 10.573, -11.218], [-2.169, 7.552, -10.352], [1.801, 3.323, -10.325], [2.147, 7.519, -10.106], [-1.96, 3.256, -10.027], [2.052, 4.141, -7.878], [-2.063, 6.812, -7.9], [-2.07, 4.26, -7.727], [2.059, 6.688, -7.732], [0.01, 3.341, -6.584], [0.014, 0.794, -6.631], [-0.024, 10.167, -6.624], [-0.019, 7.616, -6.617], [0.0, 0.003, -4.214], [0.0, 11.004, -4.214], [0.0, 6.781, -4.214], [0.0, 4.226, -4.214], [2.085, 3.392, -3.01], [-2.085, 7.615, -3.01], [-2.085, 3.392, -3.01], [2.085, 7.615, -3.01], [-2.085, 6.781, -0.602], [-2.085, 4.226, -0.602], [2.085, 6.781, -0.602], [2.085, 4.226, -0.602], [0.0, 10.169, 0.602], [0.0, 7.615, 0.602], [0.0, 3.392, 0.602], [0.0, 0.837, 0.602], [0.0, 6.781, 3.01], [0.0, 4.226, 3.01], [0.0, 0.003, 3.01], [0.0, 11.004, 3.01], [-2.085, 3.392, 4.214], [2.085, 7.615, 4.214], [2.085, 3.392, 4.214], [-2.085, 7.615, 4.214], [2.078, 6.81, 6.629], [2.089, 4.263, 6.596], [-2.081, 6.778, 6.604], [-2.065, 4.237, 6.603], [0.004, 10.174, 7.757], [0.016, 0.899, 7.774], [0.024, 3.45, 7.829], [-0.02, 7.629, 7.831], [0.016, 11.055, 10.114], [-4.145, 6.824, 10.145], [-0.025, 4.285, 10.228], [-0.087, 6.831, 10.255], [2.083, 7.64, 11.346], [2.033, 10.298, 11.485], [2.078, 3.957, 11.633], [-2.139, 7.848, 11.508], [2.282, 6.237, 13.314], [-2.628, 6.59, 13.333], [-0.512, 11.033, 13.882], [-2.082, 4.34, 14.065], [0.286, 5.231, 14.272], [2.396, 8.613, 14.269], [0.127, 0.437, 15.194], [2.543, 4.373, 16.368], [0.262, 9.271, 15.553], [-1.314, 6.451, 16.13], [1.508, 6.855, 15.934], [-0.235, 3.338, 15.84], [-2.221, 8.779, 15.798], [0.81, 11.747, 16.269], [2.545, 8.732, 17.45], [0.566, 5.323, 17.744], [0.993, 2.773, 18.215], [3.464, 6.454, 18.034], [-1.776, 4.399, 18.141], [0.189, 7.932, 18.11], [-2.395, 7.068, 18.43], [-0.491, 10.411, 18.492], [-0.38, 3.644, 20.237], [1.781, 7.056, 20.001], [-0.092, 1.207, 20.283], [1.953, 4.628, 20.227], [1.456, 9.49, 20.19], [-0.55, 6.102, 20.187], [0.658, 12.105, 20.121], [-1.429, 8.731, 20.212], [-0.358, 10.438, 21.919], [-2.442, 7.021, 21.919], [-1.851, 4.525, 22.241], [0.288, 7.848, 22.218], [3.19, 6.222, 22.238], [1.128, 2.834, 22.265], [2.792, 8.72, 22.583], [0.666, 5.349, 22.64], [0.694, 12.09, 24.23], [-1.316, 8.714, 24.197], [1.003, 9.664, 24.185], [-1.129, 6.282, 24.347], [2.518, 4.384, 24.196], [0.464, 0.963, 24.192], [1.726, 6.996, 24.552], [-0.381, 3.595, 24.508]]}}], "notes_on_the_results": {"notes": ["the search could add or remove atoms at the chemical potentials given, as if from a reservoir, and the interface energy includes what that gained; had the two crystals been their only source, with pure elements left over, the same cells would give 0.96 J/m², or less if those elements reacted in turn", "the calculated gap is 0.2 to 0.4 eV narrower than the measured one"]}, "run_times": ["structure search with the learned potential PET-MAD (117 atoms): 655 s on 16 vCPUs (AMD EPYC).", "r²SCAN relaxation in our DFT code (117 atoms): 175 s on 16 vCPUs (AMD EPYC).", "r²SCAN single point in our DFT code (117 atoms): 747 s on 16 vCPUs (AMD EPYC)."]}